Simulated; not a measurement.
{"formula": "Ca2HgAs2", "space_group": "Cmc2_1", "property": "band gap under pressure", "method": {"name": "r²SCAN+rVV10, from cells of slightly less and more volume with the shape and atoms relaxed, at 0 K", "program": "dft", "known_error": "In our tests of r²SCAN on nine mostly stiff crystals without moments, the gap's dE/d ln V was on average 1.0 eV from the measured one and its dE/dP 7 meV per GPa, though a soft crystal's error per GPa can be many times that."}, "notes": ["The slopes leave out spin–orbit coupling, which can change them.", "The remaining notes are on the crystal's structure and ground state.", "Without spin–orbit coupling, a narrow gap in r²SCAN+rVV10 of a compound of Sb, Te, Hg or Tl can be too wide as well as too narrow."], "values": {"gap_slope_with_pressure_meV_per_GPa": 35.6, "gap_slope_with_log_volume_eV": -1.56, "least_direct_gap_slope_with_log_volume_eV": -1.56, "hydrostatic_bulk_modulus_GPa": 43.8}, "structure": {"cell": {"a": 4.297, "b": 16.412, "c": 7.06}, "sites": [["Ca", "4a", 0, 0.0303, 0], ["Ca", "4a", 0, 0.1993, 0.3468], ["Hg", "4a", 0, 0.4007, 0.1673], ["As", "4a", 0, 0.1813, 0.7824], ["As", "4a", 0, 0.4335, 0.7853]], "relaxed_in": "r²SCAN+rVV10", "starting_structure": "a calculated one, made by putting other elements into a structure from the Materials Project or the Crystallography Open Database and relaxing it with the learned potential PET-OMat"}, "ground_state": {"method": "r²SCAN+rVV10", "program": "dft", "energy_above_hull_meV_per_atom": 0, "band_gap_eV": 0.64, "band_gap_with_spin_orbit_eV": 0.61, "magnetic_order": "none"}, "notes_on_the_results": {"notes": ["With 2% less and more volume (steps of 0.02 in ln V), and the shape and atoms relaxed, the pressure changes by +0.89 and −0.86 GPa, which is a bulk modulus of 43.8 GPa. Each 1% of volume changes a by 0.15%, b by 0.14% and c by 0.71%.", "The r²SCAN+rVV10 gap changes by +28 meV when squeezed and by −35 meV when stretched, so dE/d ln V is −1.56 eV and dE/dP is 35.6 meV per GPa.", "The gap stays direct, so the least direct gap has nearly the same slope."]}, "run_times": {"this_property": ["r²SCAN+rVV10 relaxation in a fixed cell, 3 runs (10 atoms, 162 k-points): from 25 s (2 steps) to 42 s (5 steps) on 4 vCPUs (AMD EPYC), summing to 1.8 min.", "r²SCAN+rVV10 relaxation in a fixed cell, 5 runs (10 atoms, 162 k-points): from 11 s (1 step) to 35 s (5 steps) on 16 vCPUs (Intel Xeon), summing to 1.7 min.", "r²SCAN+rVV10 single point with band energies (10 atoms, 135 k-points, bands at 49 k-points): 9 s on 16 vCPUs (Intel Xeon).", "r²SCAN+rVV10 single point with band energies, 2 runs (10 atoms, 120 k-points, bands at 26 k-points): 22 s each on 4 vCPUs (Intel Xeon).", "Together these used 39 vCPU-minutes."]}}